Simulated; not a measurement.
{"formula": "SrCrO4", "space_group": "P2_1/c", "property": "a calculation that gave no result", "of": {"calculation": "a search for hops corrected by DFT", "settings": {"ion": "Sr", "by": "interstitial", "directions": 1}}, "method": {"name": "a search for hops corrected by DFT, for the crystal as relaxed in r²SCAN", "program": "UPET 0.3.1, and the DFT code"}, "notes": ["The remaining notes are on the crystal's structure and ground state.", "In a chromate or an alkali metal's vanadate, the gap in r²SCAN can be too wide, as four were by 15 to 23% in our tests."], "structure": {"cell": {"a": 6.734, "b": 7.392, "c": 8.595, "beta": 126.57}, "sites": [["Sr", "4e", 0.1709, 0.1578, 0.2731], ["Cr", "4e", 0.3119, 0.6652, 0.1971], ["O", "4e", 0.1199, 0.6618, 0.6197], ["O", "4e", 0.2003, 0.5046, 0.2568], ["O", "4e", 0.33, 0.6019, 0.0238], ["O", "4e", 0.4071, 0.2202, 0.1217]], "relaxed_in": "r²SCAN", "starting_structure": "a measured one from the Crystallography Open Database"}, "ground_state": {"method": "r²SCAN", "program": "dft", "energy_above_hull_meV_per_atom": 0, "magnetic_order": "none"}, "notes_on_the_results": {"notes": ["No barrier is given for interstitial Sr, since DFT didn't settle the saddle in 10 steps from the learned potential's structure. The search ran in the learned potential PET-MAD, in a supercell of 48 atoms that repeats every 8.6 Å, with the crystal's lattice held. The interstitial is made by adding Sr²⁺, against a uniform background charge. As the potential relaxes it in this supercell, without DFT, the interstitial is at (0.37, 0.98, 0.02), with 6 O at 2.35 to 2.71 Å, 1 more O at 2.79 Å and 3 Cr at 2.95 to 3.01 Å. Energies are counted from the interstitial's lowest form, and the potential's values, in the same supercell, are in brackets. Those values, all of the potential's other figures below and the lengths of the hops come from structures that the potential relaxed and DFT didn't. The hops calculated in r²SCAN are one in which 2 atoms move together, by 3.42 and 3.12 Å, with its saddle at 1.08 eV (1.16); one in which 2 atoms move together, by 3.21 and 3.12 Å, at 1.08 eV (1.14); one in which 2 atoms move together, by 3.42 and 3.41 Å, at 1.15 eV (1.17); one in which 2 atoms move together, by 5.14 and 3.21 Å, at 1.15 eV (1.17); one in which 2 atoms move together, by 5.14 and 3.42 Å, at 1.15 eV (1.20); one in which 2 atoms move together, by 3.41 and 3.21 Å, at 1.15 eV (1.18); one of 4.78 Å, at 1.47 eV (1.46); one in which 2 atoms move together, by 5.43 and 3.12 Å, at 2.49 eV (1.49). DFT's steps broke off before they had settled the saddle at 2.49 eV, so that energy is only the last step's, and is no result. The potential's own energies, on structures that it relaxed and DFT didn't, give 1.14 eV in this supercell. Taken as they stand, DFT's give a path along [201] at 1.08 eV. That figure comes from a run that broke down, so it is no result. The potential's own figures are also in doubt, since the top of a hop that may decide the barrier changes from 1.66 to 0.39 eV between supercells of 48 and 288 atoms. Within one search, any second potential only recalculates the energies, with no atom moved, and its figures aren't given here."]}, "run_times": {"this_calculation": ["The learned potential PET-MAD, relaxations and nudged elastic bands for an interstitial's hops, then single points of the smaller cell in PET-OMat (49 atoms, at least 16 paths, minima and saddles relaxed again with 289 atoms): 89 min on 16 vCPUs (AMD EPYC).", "The learned potential PET-MAD, finite-difference Hessian to precondition DFT's steps, 9 runs (49 atoms): 30 to 74 s each on 4 vCPUs (AMD EPYC), summing to 7.9 min.", "r²SCAN single point, 34 runs (49 atoms, 1 k-point, charged cell): 10 to 15 s each on 4 vCPUs (AMD EPYC), summing to 7.0 min.", "Together these used 25 vCPU-hours."]}}